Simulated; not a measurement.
{"formula": "La2PtAuGe4", "space_group": "Amm2", "property": "electric field gradients and quadrupole couplings", "method": {"name": "r²SCAN", "program": "dft", "known_error": "These runs use's own PAW data, which differ from the ground state's."}, "notes": ["The gradients are for atoms at rest. Vzz is the tensor's principal value of largest size. A coupling is the size of eQVzz/h, for the isotope's tabulated quadrupole moment Q (Stone, IAEA, INDC(NDS)-0833, 2021). A site's number counts its element's sites in the structure's order.", "Spin–orbit coupling is left out, which can move the gradients at and beside Pt and Au. In our tests it moved some heavy elements' by next to nothing, and Bi's in Bi₂Se₃ by over half.", "We haven't compared a gradient at Pt with measurement, so the known error doesn't cover it."], "caution": "Some of these results are doubtful; see the notes after them.", "structure": {"cell": {"a": 4.464, "b": 4.458, "c": 17.469}, "sites": [["La", "2a", 0, 0, 0], ["La", "2b", 0.5, 0, 0.2138], ["Pt", "2a", 0, 0, 0.7888], ["Au", "2b", 0.5, 0, 0.4353], ["Ge", "2a", 0, 0, 0.3555], ["Ge", "2a", 0, 0, 0.647], ["Ge", "2b", 0.5, 0, 0.5784], ["Ge", "2b", 0.5, 0, 0.8558]], "relaxed_in": "r²SCAN", "starting_structure": "a calculated one from the Open Quantum Materials Database"}, "values": {"sites": {"La1": {"Vzz_1e21_V_per_m2": 1.79, "asymmetry": 0.56, "isotope": "139La", "quadrupole_coupling_size_MHz": 8.9, "highest_NQR_line_MHz": 1.85}, "La2": {"Vzz_1e21_V_per_m2": 4.07, "asymmetry": 0.04, "isotope": "139La", "quadrupole_coupling_size_MHz": 20.3, "highest_NQR_line_MHz": 4.35}, "Pt": {"Vzz_1e21_V_per_m2": -3.4, "asymmetry": 0.01}, "Au": {"Vzz_1e21_V_per_m2": -6.98, "asymmetry": 0.38, "Vzz_axis": "along c (towards a neighbouring Ge)", "isotope": "197Au", "quadrupole_coupling_size_MHz": 92.3, "highest_NQR_line_MHz": 47.2}, "Ge1": {"Vzz_1e21_V_per_m2": 9.97, "asymmetry": 0.8, "isotope": "73Ge", "quadrupole_coupling_size_MHz": 47.2, "highest_NQR_line_MHz": 7.45}, "Ge2": {"Vzz_1e21_V_per_m2": 10.3, "asymmetry": 0.12, "isotope": "73Ge", "quadrupole_coupling_size_MHz": 48.6, "highest_NQR_line_MHz": 8.09}, "Ge3": {"Vzz_1e21_V_per_m2": 10.4, "asymmetry": 0.07, "isotope": "73Ge", "quadrupole_coupling_size_MHz": 49.4, "highest_NQR_line_MHz": 8.23}, "Ge4": {"Vzz_1e21_V_per_m2": 10.6, "asymmetry": 0.78, "isotope": "73Ge", "quadrupole_coupling_size_MHz": 50.4, "highest_NQR_line_MHz": 7.97}}}, "ground_state": {"method": "r²SCAN", "program": "dft", "energy_above_hull_meV_per_atom": 11, "magnetic_order": "none"}, "notes_on_the_results": {"notes": ["By Löwdin's projections in the DFT code, Au's d orbitals hold 9.51 electrons, and dxy + dx²−y² − (dxz + dyz)/2 − dz² is +0.02, with z along the axis of Vzz. These counts move charge from anions to cations, so they compare only between sites with like neighbours, and to about 0.03 electron. A positive imbalance makes Vzz more positive, but uneven p orbitals, which aren't counted, often outweigh it.", "The gradient at Pt is what is left of large parts that cancel.", "The gradient at Au is less sure than the known error says. Those of linear gold(I) were 11 to 38% too small, and those of square-planar gold(III) up to 1.9 mm/s off, most of all where the measured one is near zero.", "At La1, La2, Pt, Ge1, Ge2, Ge3 and Ge4, a coarser mesh of k-points may change the gradient by up to a quarter, or by 0.04 × 10²¹ V/m² where it is small.", "Where the asymmetry is near 1, Vzz's sign and axis say little."]}, "run_times": {"this_property": ["r²SCAN single point with electric field gradients (8 atoms, 2,400 k-points): 10 min on 4 vCPUs (Intel Xeon).", "r²SCAN single point with electric field gradients on a coarser k-mesh as a check (8 atoms, 1,050 k-points): 4.0 min on 4 vCPUs (Intel Xeon).", "r²SCAN single point (8 atoms, 540 k-points): 56 s on 4 vCPUs (AMD EPYC).", "Together these used 61 vCPU-minutes."]}}